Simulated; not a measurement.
{"formula": "C14H24N2O16S2", "space_group": "P-1", "property": "spin–orbit splittings at the band edges", "method": {"name": "r²SCAN with spin–orbit coupling", "program": "dft", "known_error": "In our tests on 11 semiconductors with no atom heavier than tellurium, r²SCAN's split-off energies were typically 5% under the measured ones (in Carrier and Wei, arXiv:cond-mat/0403409), while its gaps are usually too narrow, and its spin splittings have had only one test against measurement (Sakano et al., arXiv:1205.3005)."}, "notes": ["The bands, and so the gap, were made self-consistent with spin–orbit coupling, with no atom moved.", "The crystal has an inversion, which with time reversal keeps every level twofold, so no band's spins are split.", "Coordinates of k are in the reciprocal axes of the conventional cell.", "The remaining notes are on the crystal's structure and ground state.", "In a crystal of molecules, the gap in r²SCAN+rVV10 was typically 35 to 45% narrower than by G₀W₀ in our tests."], "values": {"r²SCAN_gap_without_the_coupling_eV": 3.39, "r²SCAN_gap_with_the_coupling_eV": 3.39, "valence_top_at": "zone-boundary point k = (0, 0.5, 0.5)", "conduction_bottom_at": "zone-boundary point k = (0.5, 0.5, 0)", "valence_spin_splitting_meV": 0, "valence_spin_splitting_coefficient_α_eV_Å": 0, "conduction_spin_splitting_meV": 0, "conduction_spin_splitting_coefficient_α_eV_Å": 0}, "structure": {"cell": {"a": 6.976, "b": 6.97, "c": 11.237, "alpha": 78.76, "beta": 79.6, "gamma": 78.31}, "sites": [["C", "2i", 0.0757, 0.1526, 0.2198], ["C", "2i", 0.1183, 0.2789, 0.1113], ["C", "2i", 0.122, 0.9465, 0.2235], ["C", "2i", 0.2087, 0.2014, 0.0046], ["C", "2i", 0.2116, 0.8676, 0.1194], ["C", "2i", 0.2558, 0.9932, 0.0092], ["C", "2i", 0.3493, 0.9122, 0.8978], ["H", "2i", 0.0057, 0.2125, 0.3024], ["H", "2i", 0.0803, 0.4383, 0.1067], ["H", "2i", 0.195, 0.4313, 0.6456], ["H", "2i", 0.2483, 0.7086, 0.1217], ["H", "2i", 0.3104, 0.2412, 0.8378], ["H", "2i", 0.3078, 0.5468, 0.535], ["H", "2i", 0.3433, 0.0626, 0.5927], ["H", "2i", 0.308, 0.4455, 0.313], ["H", "2i", 0.4568, 0.6758, 0.8306], ["H", "2i", 0.4148, 0.9115, 0.4201], ["H", "2i", 0.4728, 0.543, 0.6696], ["H", "2i", 0.4778, 0.144, 0.3875], ["O", "2i", 0.0644, 0.5935, 0.3284], ["O", "2i", 0.1023, 0.1271, 0.5672], ["O", "2i", 0.2482, 0.3264, 0.901], ["O", "2i", 0.2525, 0.7596, 0.424], ["O", "2i", 0.3296, 0.4465, 0.6076], ["O", "2i", 0.3858, 0.0217, 0.7983], ["O", "2i", 0.3912, 0.7181, 0.9112], ["O", "2i", 0.4454, 0.3758, 0.303], ["N", "2i", 0.4894, 0.0015, 0.5646], ["S", "2i", 0.078, 0.7836, 0.3622]], "relaxed_in": "r²SCAN+rVV10", "starting_structure": "a measured one from the Crystallography Open Database"}, "ground_state": {"method": "r²SCAN+rVV10", "program": "dft", "energy_above_hull_meV_per_atom": 138, "magnetic_order": "none"}, "notes_on_the_results": {"notes": ["Without the coupling, neither edge is a threefold level that lies clear of the other bands, so no split-off energy is given.", "The remaining notes are on the crystal's structure and ground state.", "Its volume ends 6% smaller than in the measured structure from which it began. The calculation leaves out thermal and zero-point expansion."]}, "run_times": {"this_property": ["r²SCAN single point, 2 runs (58 atoms): 4 s (24 k-points) and 12 s (90 k-points) on 16 vCPUs (AMD EPYC).", "r²SCAN single point with band energies, 2 runs (58 atoms, 24 k-points): 12 s (bands at 44 k-points) and 30 s (bands at 105 k-points) on 16 vCPUs (AMD EPYC).", "r²SCAN+SOC single point with band energies (58 atoms, 24 k-points, with a search for the band edges over many further k-points): 19 s on 16 vCPUs (AMD EPYC).", "Together these used 21 vCPU-minutes."]}}